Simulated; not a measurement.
{"formula": "Pr2Te4O11", "space_group": "C2/c", "property": "relaxed structure and ground state", "method": {"name": "PBEsol", "program": "VASP 6.6.1", "in_general": "The crystal is relaxed with density functional theory in VASP, a plane-wave PAW code, using PBEsol, a GGA functional, with spin. DFT starts from a learned potential's guess (PET-MAD or PET-OMat) where that lies near the starting structure, and from the starting structure too where the guess goes far. A few collinear magnetic orders are tried wherever a moment survives, and the relaxation keeps the starting symmetry unless such an order lowers it. All this is at 0 K, for perfectly ordered crystals, without zero-point energy, spin–orbit coupling, a Hubbard U or long-range dispersion forces. VASP gives the energies, forces and stresses, and our own optimiser moves the atoms and the cell, with the stress corrected for the finite cutoff.", "caveats": ["Holding 4f in the core can leave false steps in formation energy against La and Lu, which keep it in the valence. We haven't measured them in PBEsol. A frozen 4f shell overstates the lanthanides' contraction. In our r²SCAN tests against measured cells, insulators' volumes were typically 2% too large with Pr or Nd and 1 to 2% too small with Dy to Tm, against 0.5% too large with Y, La or Lu.", "Pr's filled 4f level can really lie above the anions' bands, and narrow the gap greatly. Pr₂O₃'s measured optical gap is 3.9 eV (quoted by Boust et al., arXiv:2110.00400), while in our test HSE06 gave 5.3 with that shell frozen.", "Our PAW files hold the 4f electrons of Pr in the core, as those of a trivalent ion, so its 4f moments and levels are left out unless a method treats that shell by name."]}, "notes": ["Pr is calculated as trivalent, with its 4f electrons held in the core, so their moment and levels are left out."], "structure": {"cell": {"a": 12.608, "b": 5.233, "c": 16.319, "beta": 105.72}, "sites": [["Pr", "8f", 0.118, 0.2443, 0.0377], ["Te", "8f", 0.1221, 0.2265, 0.7033], ["Te", "8f", 0.1282, 0.2171, 0.3702], ["O", "4e", 0, 0.6379, 0.25], ["O", "8f", 0.0248, 0.0907, 0.6017], ["O", "8f", 0.0713, 0.3793, 0.4525], ["O", "8f", 0.1507, 0.4441, 0.1734], ["O", "8f", 0.2076, 0.0403, 0.9426], ["O", "8f", 0.2514, 0.4307, 0.3695]], "relaxed_in": "PBEsol", "starting_structure": "a measured one from the Crystallography Open Database", "before_relaxation": {"space_group": "C2/c", "cell": {"a": 12.688, "b": 5.236, "c": 16.292, "beta": 106.05}, "sites": [["Pr", "8f", 0.1189, 0.2442, 0.0376], ["Te", "8f", 0.1198, 0.2296, 0.703], ["Te", "8f", 0.1295, 0.2224, 0.3714], ["O", "4e", 0, 0.6458, 0.25], ["O", "8f", 0.0266, 0.0948, 0.6014], ["O", "8f", 0.0724, 0.3795, 0.4528], ["O", "8f", 0.1476, 0.4453, 0.1727], ["O", "8f", 0.2068, 0.0394, 0.9422], ["O", "8f", 0.2495, 0.4336, 0.3703]]}}, "values": {"volume_Å3_per_atom": 15.24, "density_g_per_cm3": 6.2, "formation_energy_eV_per_atom": -1.862, "band_gap_eV": 3.21, "least_direct_gap_eV": 3.35, "magnetic_order_without_4f_moments": "none"}, "measured": ["Measured at an unlisted temperature: a = 12.688 Å, b = 5.236 Å, c = 16.292 Å and β = 106.05° (Ijjaali et al., Journal of Alloys and Compounds 354, 115, 2003; COD 1531569). The relaxed volume is 0.4% smaller. In the measured cell, the relaxed fractional coordinates put every atom within 0.05 Å of its measured place."], "notes_on_the_results": {"notes": ["Relaxed Pr₂Te₄O₁₁: space group C2/c, 34 atoms in the primitive cell, 15.24 Å³ per atom, 6.20 g/cm³", "Neighbours: Pr has 8 O at 2.38 to 2.62 Å. Te1 has 4 O (3 at 1.85 to 2.02 and 1 at 2.38 Å). Te2 has 3 O (2 at 1.89 and 1 at 1.92 Å) [TeO₃ trigonal pyramid]. O1 has 2 Te at 2.02 Å (139° apart). O2, O3 and O5 have 1 Te at 1.89 to 1.91 Å and 2 Pr at 2.39 to 2.62 Å. O4 has 1 Te at 1.85 Å and 1 Pr at 2.38 Å. O6 has 2 Te at 1.92 and 2.38 Å and 1 Pr at 2.52 Å. The shortest Pr–Pr distance is 3.85 Å.", "Formation energy: −1.862 eV per atom, from double hcp Pr (space group P6_3/mmc), trigonal Te (space group P3_121) and O₂ molecules.", "Holding 4f in the core can leave false steps in formation energy against La and Lu, which keep it in the valence. We haven't measured them in PBEsol. A frozen 4f shell overstates the lanthanides' contraction. In our r²SCAN tests against measured cells, insulators' volumes were typically 2% too large with Pr or Nd and 1 to 2% too small with Dy to Tm, against 0.5% too large with Y, La or Lu. Pr's filled 4f level can really lie above the anions' bands, and narrow the gap greatly. Pr₂O₃'s measured optical gap is 3.9 eV (quoted by Boust et al., arXiv:2110.00400), while in our test HSE06 gave 5.3 with that shell frozen.", "Magnetism: no moments survive from a start with parallel spins. Pr's 4f moment is left out, since its 4f electrons are held in the core.", "Band gap (PBEsol): 3.21 eV, indirect, from Γ to a point near k = (0, 0.56, 0). The least direct gap is 3.35 eV, at a point near k = (1, 0.35, 0). Here k is in the reciprocal axes of the conventional cell."]}, "run_times": {"this_calculation": ["The learned potential PET-OMat, first guess at the structure, which DFT may not use (34 atoms): 18 s on 4 vCPUs (AMD EPYC).", "VASP, PBEsol single point, 2 runs (34 atoms): 2.0 min (12 k-points, spin-polarised, light settings) and 3.7 min (48 k-points) on 32 vCPUs (AMD EPYC).", "The learned potential PET-OMat, finite-difference Hessian to precondition DFT's relaxation (34 atoms): 21 s on 4 vCPUs (AMD EPYC).", "VASP, PBEsol relaxation (34 atoms, 12 k-points, 4 steps): 3.4 min on 32 vCPUs (AMD EPYC).", "VASP, PBEsol single point with band energies (34 atoms, 25 k-points, bands at 100 k-points): 9.7 min on 32 vCPUs (AMD EPYC).", "Together these used 10 vCPU-hours."]}}